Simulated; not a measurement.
{"formula": "BiNiO3", "space_group": "P2_1/m", "property": "altermagnetism and spin splitting", "method": {"name": "r²SCAN+U (U = 2.4 eV on Ni)", "program": "dft", "known_error": "Its classing of a given order agreed with a second analysis for all 137 antiferromagnets in our tests, and r²SCAN overstated the largest splitting by 40% in the one metal that we set against photoemission (Yang et al., arXiv:2405.12575)."}, "notes": ["The remaining notes are on the crystal's structure and ground state.", "In our tests on oxides of divalent Mn or Ni, the gap in r²SCAN with a U was mostly too narrow, by up to 1.8 eV.", "r²SCAN+U can choose the wrong magnetic order, or give one to a crystal that really has none."], "values": {"is_altermagnet": true, "largest_spin_moment_within_a_sphere_μB": 1.65, "wave_type": "d", "mean_splitting_in_the_top_1_eV_of_filled_states_eV": 0.034, "mean_splitting_in_the_bottom_1_eV_of_empty_states_eV": 0.027, "largest_splitting_in_those_filled_states_eV": 0.216, "is_clearly_below_other_sorts_of_order": true, "best_other_order_less_best_altermagnet_meV_per_magnetic_atom": 10}, "measured": ["Measured on NiBiO3 (P-1): ordered moment 1.76 μB (for Ni, 5 K, neutron powder diffraction)."], "structure": {"cell": {"a": 5.318, "b": 7.748, "c": 5.621, "beta": 90.49}, "sites": [["Bi", "2e", 0.0173, 0.25, 0.449], ["Bi", "2e", 0.4704, 0.25, 0.9333], ["Ni", "2a", 0, 0, 0], ["Ni", "2d", 0.5, 0, 0.5], ["O", "2e", 0.6121, 0.25, 0.5728], ["O", "2e", 0.8515, 0.25, 0.0304], ["O", "4f", 0.199, 0.0685, 0.7061], ["O", "4f", 0.3207, 0.0668, 0.1816]], "relaxed_in": "r²SCAN+U (U = 2.4 eV on Ni)", "starting_structure": "a calculated one from the Materials Project"}, "ground_state": {"method": "r²SCAN+U", "program": "dft", "energy_above_hull_meV_per_atom": 33, "magnetic_order": "antiferromagnetic"}, "notes_on_the_results": {"notes": ["In the calculated order, spins are opposed in all of the Ni1–Ni2 pairs at 3.85 Å and in all of the Ni1–Ni1 pairs at 3.87 Å. An element's sites are numbered as they come in the structure. The real crystal's pattern can be another.", "It is an altermagnet, of d-wave type. No translation or inversion takes one spin's atoms to the other's, but a twofold screw rotation does. So the two spins' bands are split, with a sign that changes across two surfaces through Γ. Of the orders that were searched, the best that isn't an altermagnet lies 10 meV per Ni higher. That compares the best order of each sort on the structure and k-points of the search's rougher runs, and so leaves out what each gains by relaxing. An order that alternates from cell to cell is no altermagnet. For each of the 7 distinct ways to double the cell, the one that is most like this order was also run, with no atom moved from this order's own relaxed structure. The lowest of those, which alternates across the (010) planes, lies 11 meV per Ni higher. The energy that is given for the best other order counts the lowest of the doubled cells too.", "The splittings leave out spin–orbit coupling, and are between each band and the same band of the other spin at its k-point. A mean splitting is over a mesh of 1,009 k-points that is skewed to keep off the planes where symmetry allows no splitting. The largest splitting found in the top 1 eV of the filled states is 0.22 eV, between −1.01 and −0.79 eV from the valence top, at a point near k = (0.1, 0.33, 0.1). Bands are paired in order of energy, which understates a splitting where they cross. Here k is in the reciprocal axes of the conventional cell."]}, "run_times": {"this_property": ["r²SCAN+U single point with band energies (20 atoms, 168 k-points, bands at 504 k-points, spin-polarised): 66 s on 16 vCPUs (AMD EPYC).", "r²SCAN+U single point, 8 runs (spin-polarised): from 23 s to 36 s (both of those: 40 atoms, 48 k-points) on 16 vCPUs (AMD EPYC), summing to 4.1 min.", "Together these used 83 vCPU-minutes."]}}